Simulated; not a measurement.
{"formula": "Mg13Mn", "space_group": "C2/m", "property": "electric field gradients and quadrupole couplings", "method": {"name": "r²SCAN", "program": "dft", "known_error": "In our tests on 74 crystals, none a known magnet or with a U, 83 quadrupole couplings lay typically 10% from the measured ones, but small ones can be far off, and in four salts with nearly degenerate d orbitals Fe's Mössbauer splittings were mostly 1.6 to 3 times too large."}, "notes": ["The gradients are for atoms at rest. Vzz is the tensor's principal value of largest size. A coupling is the size of eQVzz/h, for the isotope's tabulated quadrupole moment Q (Stone, IAEA, INDC(NDS)-0833, 2021). A site's number counts its element's sites in the structure's order.", "The gradients are those of the magnetic state, whose order, uneven filling of the orbitals or slight distortion can give a site a gradient or an asymmetry that the structure's symmetry forbids. Where it makes a site's atoms differ, the largest is given. An NQR line leaves out the hyperfine field of that order, which would split it.", "The remaining notes are on the crystal's structure and ground state.", "r²SCAN can give a metal moments that are too large, or that the real one lacks, and can choose the wrong order."], "caution": "Some of these results are doubtful; see the notes after them.", "structure": {"cell": {"a": 12.634, "b": 8.781, "c": 5.722, "beta": 101.84}, "sites": [["Mg", "2a", 0, 0, 0], ["Mg", "4i", 0.2168, 0, 0.367], ["Mg", "4i", 0.3894, 0, 0.0925], ["Mg", "8j", 0.0796, 0.2964, 0.3166], ["Mg", "8j", 0.1734, 0.1729, 0.81], ["Mn", "2c", 0, 0, 0.5]], "relaxed_in": "r²SCAN", "starting_structure": "a guess, made by putting other elements into another crystal's structure, and relaxing or resizing it with learned potentials"}, "values": {"sites": {"Mg1": {"Vzz_1e21_V_per_m2": -1.68, "asymmetry": 0.45, "isotope": "25Mg", "quadrupole_coupling_size_MHz": 8.08, "highest_NQR_line_MHz": 2.34}, "Mg2": {"Vzz_1e21_V_per_m2": -0.98, "asymmetry": 0.04, "isotope": "25Mg", "quadrupole_coupling_size_MHz": 4.72, "highest_NQR_line_MHz": 1.42}, "Mg3": {"Vzz_1e21_V_per_m2": 0.65, "asymmetry": 0.34, "isotope": "25Mg", "quadrupole_coupling_size_MHz": 3.11, "highest_NQR_line_MHz": 0.912}, "Mg4": {"Vzz_1e21_V_per_m2": -0.89, "asymmetry": 0.4, "isotope": "25Mg", "quadrupole_coupling_size_MHz": 4.27, "highest_NQR_line_MHz": 1.24}, "Mg5": {"Vzz_1e21_V_per_m2": -0.98, "asymmetry": 0.37, "isotope": "25Mg", "quadrupole_coupling_size_MHz": 4.7, "highest_NQR_line_MHz": 1.38}, "Mn": {"Vzz_1e21_V_per_m2": 1.13, "asymmetry": 0.91, "Vzz_axis": "along b", "isotope": "55Mn", "quadrupole_coupling_size_MHz": 9.05, "highest_NQR_line_MHz": 2.43}}}, "ground_state": {"method": "r²SCAN", "program": "dft", "energy_above_hull_meV_per_atom": 35, "magnetic_order": "antiferromagnetic"}, "notes_on_the_results": {"notes": ["At Mn, a coarser mesh of k-points changes the gradient by 13%.", "By Löwdin's projections, Mn's d orbitals hold 5.75 electrons, and dxy + dx²−y² − (dxz + dyz)/2 − dz² is +0.04, with z along the axis of Vzz. These counts move charge from anions to cations, so they compare only between sites with like neighbours, and to about 0.03 electron. A positive imbalance makes Vzz more positive, but uneven p orbitals, which aren't counted, often outweigh it.", "At Mg1, Mg2, Mg3, Mg4 and Mg5, a coarser mesh of k-points may change the gradient by up to a quarter, or by 0.04 × 10²¹ V/m² where it is small.", "Where the asymmetry is near 1, Vzz's sign and axis say little."]}, "run_times": {"this_property": ["r²SCAN single point with electric field gradients, 2 runs (28 atoms, spin-polarised): 56 s (96 k-points) and 77 s (180 k-points) on 16 vCPUs (AMD EPYC).", "r²SCAN single point (28 atoms, 192 k-points, spin-polarised): 1.8 min on 16 vCPUs (AMD EPYC).", "Together these used 64 vCPU-minutes."]}}